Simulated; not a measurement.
{"formula": "YS2", "space_group": "P2_1/c", "property": "spin–orbit splittings at the band edges", "method": {"name": "r²SCAN with spin–orbit coupling", "program": "dft", "known_error": "In our tests on 11 semiconductors with no atom heavier than tellurium, r²SCAN's split-off energies were typically 5% under the measured ones (in Carrier and Wei, arXiv:cond-mat/0403409), while its gaps are usually too narrow, and its spin splittings have had only one test against measurement (Sakano et al., arXiv:1205.3005)."}, "notes": ["The bands, and so the gap, were made self-consistent with spin–orbit coupling, with no atom moved.", "The crystal has an inversion, which with time reversal keeps every level twofold, so no band's spins are split.", "Coordinates of k are in the reciprocal axes of the conventional cell."], "caution": "The crystal's structure or ground state is in some doubt; see the notes after the results.", "structure": {"cell": {"a": 7.896, "b": 3.908, "c": 7.86, "beta": 90.22}, "sites": [["Y", "4e", 0.2245, 0.2118, 0.371], ["S", "4e", 0.1312, 0.7377, 0.1259], ["S", "4e", 0.4964, 0.6602, 0.3894]], "relaxed_in": "r²SCAN", "starting_structure": "a calculated one from the Alexandria database"}, "values": {"r²SCAN_gap_without_the_coupling_eV": 0.69, "r²SCAN_gap_with_the_coupling_eV": 0.69, "valence_top_at": "zone-boundary point k = (0.5, 0.5, −0.5)", "conduction_bottom_at": "Γ", "valence_spin_splitting_meV": 0, "valence_spin_splitting_coefficient_α_eV_Å": 0, "conduction_spin_splitting_meV": 0, "conduction_spin_splitting_coefficient_α_eV_Å": 0}, "ground_state": {"method": "r²SCAN", "program": "dft", "energy_above_hull_meV_per_atom": 17, "magnetic_order": "none"}, "notes_on_the_results": {"notes": ["Without the coupling, neither edge is a threefold level that lies clear of the other bands, so no split-off energy is given.", "The remaining notes are on the crystal's structure and ground state.", "Another structure of this formula, one from OQMD in space group C2/m, lies 14 meV per atom below the crystal.", "At its size, the gap in r²SCAN is typically 20 to 40% too narrow, by our tests, and can be under half the real one."]}, "run_times": {"this_property": ["r²SCAN+SOC single point with band energies (12 atoms, 72 k-points, with a search for the band edges over many further k-points): 16 s on 16 vCPUs (AMD EPYC)."]}}